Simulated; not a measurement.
{"formula": "LaPd2SiH", "space_group": "Cmcm", "property": "relaxed structure and formation energy", "method": {"name": "r²SCAN", "program": "dft", "known_error": "On compounds other than oxides and halides in our tests, it missed measured formation enthalpies by 0.06 eV per atom and volumes by 1.6% on average. Its competing phases and elements may have used any of our builds. Put on one zero, their energies agreed within 0.13 meV per atom in nine of ten, but about one magnetic run in fifty ended in another state."}, "notes": ["A learned potential took the relaxation's first steps, and DFT finished it. No distortion of lower symmetry was looked for, except any that an order of spins or orbitals brings, so the crystal may be unstable against one.", "The hull is built from a list of measured and predicted phases of these elements, in the same method. Most of those were relaxed by a learned potential and then loosely by DFT, which in a few left the potential's cell as it was.", "In our tests the cohesive energies of 22 transition metals missed by 0.4 eV per atom on average, and a compound carries its elements' errors in proportion.", "The states at the Fermi level are averaged over about 0.1 eV.", "The formation energy leaves out zero-point energy, which matters with so much hydrogen.", "Our list of phases has no other structure of this formula, so none was compared."], "structure": {"cell": {"a": 4.015, "b": 11.07, "c": 7.178}, "sites": [["La", "4c", 0, 0.4399, 0.25], ["Pd", "8f", 0, 0.1667, 0.0557], ["Si", "4c", 0, 0.7219, 0.25], ["H", "4a", 0, 0, 0]], "relaxed_in": "r²SCAN", "before_relaxation": {"source": "a calculated one from the Alexandria database", "space_group": "Cmcm", "cell": {"a": 4.006, "b": 11.095, "c": 7.257}, "sites": [["La", "4c", 0, 0.4416, 0.25], ["Pd", "8f", 0, 0.1653, 0.056], ["Si", "4c", 0, 0.7241, 0.25], ["H", "4a", 0, 0, 0]]}}, "values": {"formation_energy_eV_per_atom": -0.856, "energy_above_hull_meV_per_atom": 0, "cohesive_energy_eV_per_atom": 4.68, "band_gap_eV": 0.0, "states_at_fermi_level_per_eV_per_atom": 0.3, "unenhanced_sommerfeld_coefficient_mJ_per_K2_per_mol_of_atoms": 0.7, "density_g_per_cm3": 7.93, "volume_Å3_per_atom": 15.95, "magnetic_order": "none", "dimensions_of_bonding": 3, "is_polar": false, "nearest_neighbours_Å": {"Pd–H": 1.89, "Pd–Si": 2.52, "La–H": 2.77}, "neighbours": {"La": "4 H at 2.77 Å, 3 Si (1 at 3.12 and 2 at 3.14 Å), 10 Pd (4 at 3.20, 2 at 3.33 and 4 at 3.50 Å) and 2 La at 3.83 Å", "Pd": "1 H at 1.89 Å, 3 Si at 2.52 Å, 3 Pd (1 at 2.79 and 2 at 2.84 Å) and 5 La (2 at 3.20, 1 at 3.33 and 2 at 3.50 Å)", "Si": "6 Pd at 2.52 Å and 3 La (1 at 3.12 and 2 at 3.14 Å)", "H": "2 Pd at 1.89 Å (180° apart) and 4 La at 2.77 Å [HPd₂La₄ octahedron, angles 84 to 96°]"}, "lowest_mixture_of_other_formulas": [{"formula": "LaPd3Si", "space_group": "P4mm", "share_of_atoms": 0.333, "formation_energy_eV_per_atom": -0.915, "structure_is_by_analogy": true}, {"formula": "LaH3", "space_group": "P6_3cm", "share_of_atoms": 0.267, "formation_energy_eV_per_atom": -0.683, "structure_is_by_analogy": true}, {"formula": "LaPd2Si2", "space_group": "I4/mmm", "share_of_atoms": 0.262, "formation_energy_eV_per_atom": -0.958, "structure_is_from": "the Materials Project"}, {"formula": "La3Pd20Si6", "space_group": "Fm-3m", "share_of_atoms": 0.138, "formation_energy_eV_per_atom": -0.812, "structure_is_from": "the Materials Project"}], "energy_above_that_mixture_meV_per_atom": -6}, "notes_on_the_results": {"notes": ["Through its 4 H, La shares edges with 4 La, and corners with 4 La (La–H–La 180°). That count leaves out Pd and Si.", "The formation energy is relative to double hcp La, fcc Pd (ferromagnetic in r²SCAN, unlike the real metal; the moments lower that metal by about 10 meV per Pd atom), diamond Si and H₂ molecules.", "The relaxed crystal is itself among the listed phases, one from Alexandria.", "No lower state came from starting with parallel spins.", "Its electrons could fill whole bands, but these overlap the next by at least 1.28 eV."]}, "run_times": {"relaxation_and_ground_state": ["The learned potential PET-MAD, first guess at the structure, which DFT may not use (10 atoms): 16 s on 4 vCPUs (AMD EPYC).", "r²SCAN single point, 5 runs (10 atoms): from 13 s (240 k-points, light settings) to 25 s (240 k-points, spin-polarised, light settings) on 4 vCPUs (Intel Xeon), summing to 97 s.", "r²SCAN relaxation, 2 runs (10 atoms): 14 s (540 k-points, 4 steps) and 18 s (240 k-points, 7 steps) on 16 vCPUs (Intel Xeon).", "r²SCAN single point with band energies (10 atoms, 300 k-points, bands at 244 k-points): 14 s on 16 vCPUs (Intel Xeon).", "Together these used 20 vCPU-minutes."]}}